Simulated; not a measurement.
{"formula": "PuTc2Ge2C", "space_group": "P4/mmm", "property": "relaxed structure and formation energy", "method": {"name": "r²SCAN", "program": "dft", "known_error": "On compounds of Pa to Cm in our tests, with or without rVV10, it missed over 50 measured formation enthalpies by 0.07 to 0.08 eV per atom and 147 volumes by 2.2% on average."}, "notes": ["A learned potential took the relaxation's first steps, and DFT finished it. No distortion of lower symmetry was looked for, except any that an order of spins or orbitals brings, so the crystal may be unstable against one.", "The values with spin–orbit coupling rest on a further run, with no atom moved and the spins started along c. All the others leave it out. With Pa to Cm we haven't tested the coupling's effect on the formation energy against measurement, and it can differ much between functionals and between programs.", "The hull is built from a list of measured and predicted phases of these elements, in the same method. Most of those were relaxed by a learned potential and then loosely by DFT, which in a few left the potential's cell as it was.", "In our tests the cohesive energies of 22 transition metals missed by 0.4 eV per atom on average, and a compound carries its elements' errors in proportion.", "In our tests the cohesive energies of Th to Cm missed by up to 1 eV per atom.", "The density takes Tc's mass number as 98.", "The density takes Pu's mass number as 244.", "The states at the Fermi level are averaged over about 0.1 eV.", "Our list of phases has no other structure of this formula, so none was compared.", "A partly filled 5f shell has several states in r²SCAN, and a calculation can end in one that is up to 0.1 eV per atom above the lowest, with another gap and another ranking of the magnetic orders. In our tests, r²SCAN's volumes for metals with moments on plutonium ran from 6% too small to 10% too large.", "The moments on plutonium are the spins alone, without the orbital moment, which opposes the spin and is usually as large or larger. The real moments on plutonium, and their order, may be quite different, and in many such metals they vanish. With five 5f electrons plutonium's real moment is about 1 μB at most, and with six it is zero, so a larger spin here doesn't mean a larger real moment.", "DFT can miss strong correlation in the 5f bands of plutonium, so the real states at the Fermi level may be quite different.", "r²SCAN can give a metal moments that are too large, or that the real one lacks, and can choose the wrong order."], "caution": "Some of these results are doubtful; see the notes after them.", "structure": {"cell": {"a": 4.154, "c": 5.439}, "sites": [["Pu", "1a", 0, 0, 0], ["Tc", "2e", 0, 0.5, 0.5], ["Ge", "2h", 0.5, 0.5, 0.2217], ["C", "1b", 0, 0, 0.5]], "relaxed_in": "r²SCAN", "before_relaxation": {"source": "a calculated one from the Alexandria database", "space_group": "P4/mmm", "cell": {"a": 4.172, "c": 5.457}, "sites": [["Pu", "1a", 0, 0, 0], ["Tc", "2e", 0, 0.5, 0.5], ["Ge", "2h", 0.5, 0.5, 0.2214], ["C", "1b", 0, 0, 0.5]]}}, "values": {"formation_energy_eV_per_atom": -0.364, "energy_above_hull_meV_per_atom": 8, "cohesive_energy_eV_per_atom": 5.55, "band_gap_eV": 0.0, "states_at_fermi_level_per_eV_per_atom": 1.06, "unenhanced_sommerfeld_coefficient_mJ_per_K2_per_mol_of_atoms": 2.5, "density_g_per_cm3": 10.57, "volume_Å3_per_atom": 15.64, "magnetic_order": "ferromagnetic", "kind_of_order_is_decided_in_this_method": false, "net_moment_μB_per_formula_unit": 5.46, "formation_energy_with_spin_orbit_eV_per_atom": -0.355, "band_gap_with_spin_orbit_eV": 0.0, "states_at_fermi_level_with_spin_orbit_per_eV_per_atom": 0.85, "dimensions_of_bonding": 3, "is_polar": false, "nearest_neighbours_Å": {"Tc–C": 2.08, "Ge–Ge": 2.41, "Pu–C": 2.72}, "neighbours": {"Pu": "2 C at 2.72 Å (180° apart), 8 Ge at 3.18 Å and 8 Tc at 3.42 Å", "Tc": "2 C at 2.08 Å (180° apart), 4 Ge at 2.57 Å, 4 Tc at 2.94 Å and 4 Pu at 3.42 Å", "Ge": "1 Ge at 2.41 Å, 4 Tc at 2.57 Å and 4 Pu at 3.18 Å [1 more Ge at 3.03 Å]", "C": "4 Tc at 2.08 Å and 2 Pu at 2.72 Å [CTc₄Pu₂ octahedron]"}, "lowest_mixture_of_other_formulas": [{"formula": "Pu2Tc3Ge4", "space_group": "P2_1/c", "share_of_atoms": 0.75, "formation_energy_eV_per_atom": -0.482, "structure_is_by_analogy": true}, {"formula": "Tc2C", "space_group": "P6_3/mmc", "share_of_atoms": 0.125, "formation_energy_eV_per_atom": -0.086, "structure_is_by_analogy": true}, {"formula": "C", "share_of_atoms": 0.125}], "energy_above_that_mixture_meV_per_atom": 8}, "notes_on_the_results": {"notes": ["The formation energy is relative to distorted δ-Pu (not its usual form, antiferromagnetic in r²SCAN, unlike the real metal), hcp Tc, diamond Ge and graphite.", "Technetium and plutonium have no stable isotopes, so this crystal is radioactive.", "The magnetic order is undecided, since the lowest states are too close to rank with confidence.", "Spin–orbit coupling's change in the states at the Fermi level is so large that it may come from a sharp peak in the density of states, and is then unreliable."]}, "run_times": {"relaxation_and_ground_state": ["The learned potential PET-OMat, first guess at the structure, which DFT may not use (6 atoms): 9 s on 4 vCPUs (AMD EPYC).", "r²SCAN single point, 12 runs (spin-polarised): from 14 s (6 atoms, 96 k-points) to 86 s (12 atoms, 216 k-points, light settings) on 4 vCPUs (Intel Xeon), summing to 9.2 min.", "r²SCAN single point, 3 runs (spin-polarised): from 48 s (12 atoms, 432 k-points) to 1.8 min (12 atoms, 480 k-points) on 16 vCPUs (Intel Xeon), summing to 3.6 min.", "r²SCAN relaxation, 3 runs (spin-polarised): from 24 s (12 atoms, 224 k-points, 5 steps) to 61 s (12 atoms, 210 k-points, 5 steps) on 16 vCPUs, summing to 1.9 min.", "r²SCAN single point with band energies (6 atoms, 864 k-points, bands at 205 k-points, spin-polarised): 34 s on 16 vCPUs (Intel Xeon).", "r²SCAN single point with density of states (6 atoms, 216 k-points, 1,728-point k-mesh for the density of states, spin-polarised): 24 s on 4 vCPUs (Intel Xeon).", "r²SCAN+SOC single point with density of states (6 atoms, 216 k-points, 1,728-point k-mesh for the density of states): 63 s on 16 vCPUs (Intel Xeon).", "Together these used 2.5 vCPU-hours."]}}